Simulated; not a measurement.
{"formula": "La2SeSF2", "space_group": "P4mm", "property": "Bader charges", "method": {"name": "r²SCAN, with Bader's analysis of the density", "program": "our DFT code", "known_error": "In our tests on over 100 crystals, our DFT code's and VASP's mean charges of an element differed by 0.01 e in the median, and by about 0.3 e at most, in perchlorates, where our DFT code's match a calculation with all the electrons."}, "notes": ["A Bader charge is not an oxidation state: in a salt it's usually smaller, and in an alloy it also counts how the atoms share the space.", "Our own script averages the atoms' charges, and gives any maximum of the density on a bond between two like atoms of a non-metal or metalloid to those atoms.", "The remaining notes are on the crystal's structure and ground state.", "The gap in r²SCAN is typically 20 to 30% too narrow, by our tests."], "values": {"mean_charges_e": {"La": 2.07, "Se": -1.19, "S": -1.28, "F": -0.84}, "mean_basin_volumes_Å3": {"La": 19.1, "Se": 29.1, "S": 27.4, "F": 12.3}}, "structure": {"cell": {"a": 4.106, "c": 7.08}, "sites": [["La", "1a", 0, 0, 0], ["La", "1b", 0.5, 0.5, 0.4475], ["Se", "1a", 0, 0, 0.5746], ["S", "1b", 0.5, 0.5, 0.8783], ["F", "2c", 0.5, 0, 0.2232]], "relaxed_in": "r²SCAN", "starting_structure": "a calculated one from the Open Quantum Materials Database"}, "ground_state": {"method": "r²SCAN", "program": "our DFT code", "energy_above_hull_meV_per_atom": 14, "magnetic_order": "none"}, "run_times": {"this_property": ["Our DFT code, r²SCAN single point with Bader charges (6 atoms, 384 k-points): 12 s on 4 vCPUs (AMD EPYC)."]}}